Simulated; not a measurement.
{"formula": "Mg2SnO4", "space_group": "P4_122", "property": "surface energy and band edges", "of": {"face": "(0 0 1)", "termination": "half a plane of Mg, with MgSnO4 at 1.08 Å beneath it as cut"}, "method": {"name": "r²SCAN on a slab, with HSE06 for the band edges that are marked so", "program": "dft", "known_error": "In our tests on ten faces, ionisation energies were on average 0.4 eV off in HSE06 and 0.8 in r²SCAN, and up to 1.1 and 1.7 too low (MgO), and seven faces' affinities 0.3 and 0.4 eV off on average, and up to 0.9 and 1.2; the surface energy is untested."}, "notes": ["The band edges are the crystal's own, and leave out the face's states in the gap.", "The cut leaves half of one plane on each side, and a face that ends in a whole plane can have very different values.", "The cut breaks 10.7 Mg–O (1.98 to 2.10 Å) and 5.4 Sn–O (2.08 Å) bonds per nm², for the two new faces together.", "The slab is bare and stoichiometric. A learned potential (PET-OMat) chose its cut and starting positions, from which r²SCAN relaxed it, with its middle held. A reconstruction may have been missed.", "The values leave out spin–orbit coupling.", "The remaining notes are on the crystal's structure and ground state.", "The gap in r²SCAN is typically 20 to 30% too narrow, by our tests."], "caution": "Some of these results are doubtful; see the notes after them.", "values": {"surface_energy_J_per_m2": 1.4, "ionisation_energy_eV": 6.58, "electron_affinity_eV": 2.81, "ionisation_energy_hse06_eV": 7.28, "electron_affinity_hse06_eV": 2.53, "gap_at_face_eV": 3.19, "filled_surface_states_above_valence_top_eV": 0.59, "tensile_surface_stress_averaged_over_directions_N_per_m": 0.6, "outer_atoms_move_out_from_slab_middle_A": {"Mg": -0.83}}, "structure": {"cell": {"a": 6.113, "c": 8.635}, "sites": [["Mg", "4a", 0, 0.2326, 0], ["Mg", "4c", 0.251, 0.251, 0.375], ["Sn", "4b", 0.5, 0.2343, 0], ["O", "8d", 0.0132, 0.2532, 0.7578], ["O", "8d", 0.2552, 0.4782, 0.9905]], "relaxed_in": "r²SCAN", "starting_structure": "a calculated one from the Alexandria database", "slab": {"atoms": 168, "thickness_A": 25.9, "surface_cell": {"a": 8.65, "b": 8.65, "gamma": 90.0}}}, "ground_state": {"method": "r²SCAN", "program": "dft", "energy_above_hull_meV_per_atom": 0, "magnetic_order": "none"}, "notes_on_the_results": {"notes": ["Relaxing forms new Mg–O bonds of 2.22 Å in place of severed ones.", "It moves Mg atoms by up to 1.4 Å, so the values are of a face that has rearranged, and may no longer end as it was cut."]}, "run_times": {"this_property": ["The learned potential PET-OMat, first guess at the structure, which DFT may not use (28 atoms): 12 s on 4 vCPUs (AMD EPYC).", "The learned potential PET-OMat, screening and relaxations of candidate slabs, 4 runs: from 2.4 min (at most 128 atoms, 1 face) to 11 min (at most 128 atoms, 11 faces) on 16 vCPUs (AMD EPYC), summing to 19 min.", "r²SCAN relaxation in a fixed cell, 8 runs (cell with vacuum): from 25 s (56 atoms, 6 k-points, 5 steps) to 80 s (168 atoms, 4 k-points, 4 steps) on 16 vCPUs (AMD EPYC), summing to 5.8 min.", "r²SCAN single point, 10 runs (cell with vacuum): from 18 s (84 atoms, 4 k-points) to 1.8 min (168 atoms, 9 k-points) on 16 vCPUs (AMD EPYC), summing to 6.9 min.", "r²SCAN single point, 5 runs: from 15 s (28 atoms, 48 k-points) to 29 s (56 atoms, 4 k-points, cell with vacuum) on 4 vCPUs (AMD EPYC), summing to 1.8 min.", "r²SCAN single point with band energies, 4 runs (bands at 16 k-points, cell with vacuum): from 73 s (84 atoms, 12 k-points) to 3.8 min (168 atoms, 9 k-points) on 16 vCPUs (AMD EPYC), summing to 9.1 min.", "r²SCAN single point with band energies, 2 runs (28 atoms, bands at 1 k-point): 12 s (3×3×3 k-mesh) and 13 s (32 k-points) on 4 vCPUs (AMD EPYC).", "HSE06 single point with band energies (28 atoms, 3×3×3 k-mesh, bands at 1 k-point): 31 s on 16 vCPUs (AMD EPYC).", "HSE06 single point, 4 runs (4 k-points, cell with vacuum): from 47 s (56 atoms) to 3.1 min (112 atoms) on 16 vCPUs (AMD EPYC), summing to 7.0 min.", "Together these used 13 vCPU-hours.", "These runs were for 4 cuts of its faces together."]}}